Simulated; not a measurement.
{"formula": "Ga3AlAs4", "space_group": "P-43m", "property": "refractive index and optical absorption", "method": {"name": "r²SCAN by independent particles, moved to HSE06's gap, without excitons, local fields, phonons or spin–orbit coupling", "program": "dft", "known_error": "In our tests on 54 crystals with direct gaps over 1.2 eV, it missed the refractive index measured below the gap by 3% on average, while Abbe numbers were about a quarter too high, and absorption near the edge was often only half the measured."}, "notes": ["The onsets share the error of HSE06's gap. In our tests on 150 semiconductors to which it gave 1 to 4 eV, HSE06 missed the measured gap by 0.3 eV on average, and was up to about 1 eV too narrow in ionic ones.", "The remaining notes are on the crystal's structure and ground state.", "The gap in r²SCAN is typically 20 to 30% too narrow, by our tests."], "caution": "Some of these results are doubtful; see the notes after them.", "values": {"refractive_index_at_long_wavelengths": 3.15, "electronic_permittivity": 9.9, "refractive_index_at_589_nm": 3.6, "abbe_number": null, "onset_of_direct_absorption_at_1_per_μm_eV": 1.71, "onset_above_band_gap_eV": 0.05, "onset_of_direct_absorption_at_10_per_μm_eV": 2.84, "direct_absorption_at_589_nm_per_μm": 3.5, "efficiency_of_an_ideal_solar_cell_0.5_μm_thick_by_direct_absorption_percent": 27.0}, "structure": {"cell": {"a": 5.671}, "sites": [["Ga", "3c", 0, 0.5, 0.5], ["Al", "1a", 0, 0, 0], ["As", "4e", 0.2498, 0.2498, 0.2498]], "relaxed_in": "r²SCAN", "starting_structure": "an ordered model of a disordered alloy, made by putting other elements into a structure from the Materials Project or the Crystallography Open Database and relaxing it with the learned potential PET-OMat"}, "ground_state": {"method": "r²SCAN", "program": "dft", "energy_above_hull_meV_per_atom": 3, "magnetic_order": "none"}, "notes_on_the_results": {"notes": ["Every transition is moved up by 0.37 eV, which makes the least direct gap 1.66 eV, as in HSE06. That is also its band gap.", "The transition across r²SCAN's least direct gap, at Γ, is allowed: its Kane energy 2|p|²/m is 16.35 eV, as a mean over polarisations. That is summed over the 3 transitions within about 0.03 eV of the lowest.", "Up to 9 eV, the mean ε₂, smoothed, has peaks of 12 at 3.2 eV and 32 at 4.9 eV.", "Light of 589 nm lies above the direct gap, so the index there is the real part of a complex one, which we haven't tested and which can change fast with the wavelength. The index rises by 0.3191 from 656 to 486 nm, for an Abbe number of 8.2, which doesn't count, since the crystal absorbs at or near those wavelengths.", "Sunlight (AM1.5G) offers 23.6 mA/cm² above the band gap of 1.66 eV, of which a film 500 nm thick on a mirror, with no reflection at its front, absorbs 21.5. With only the radiative loss of a perfect absorber with that gap, a film's efficiency would be 27.0%.", "Spin–orbit coupling, which is left out, narrows the least direct gap by 0.11 eV, and may move the onsets by as much."]}, "run_times": {"this_property": ["HSE06 single point with band energies (8 atoms, 5×5×5 k-mesh, bands at 1 k-point): 21 s on 16 vCPUs (AMD EPYC).", "r²SCAN single point with independent-particle optics, 2 runs (8 atoms, 5×5×5 k-mesh): 8 s (1 k-point for the optics, 13 empty bands) and 66 s (35 empty bands) on 4 vCPUs (AMD EPYC).", "Together these used 11 vCPU-minutes."]}}